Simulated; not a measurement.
{"formula": "CdSe", "space_group": "P6_3mc", "property": "point defect", "of": {"defect": "La on Cd's site"}, "method": {"name": "r²SCAN+rVV10 supercell at one k-point, searched from several starting structures in PBEsol, corrected for its size, and set against HSE06's band edges, with the energies of the states that are stable or nearly so from a larger supercell of 96 atoms", "program": "VASP 6.6.1, with our DFT code for the band edges and the permittivity, and pydefect 0.10.1 for the correction", "known_error": "Twenty donors' levels were 0.15 eV from measured ones on average, but the seven deeper than 0.1 eV were 0.4 off and the worst 1.4; formation energies were 0.5 eV off for Schottky and Frenkel pairs, nearly all in halides, and a like calculation of neutral oxygen vacancies was 0.8 eV off; those tests had no larger supercell."}, "notes": ["Charges from +1 to −1 were calculated, in a supercell of 48 atoms whose images lie 11.1 Å apart. There, at one mean-value k-point, away from Γ, VASP relaxed eleven defect structures with PBEsol, and then, with r²SCAN+rVV10, the best at each charge that the defect held. A relaxation stops, often at its first step in the second functional, once it is predicted to gain under 4 meV more in the first or 8 meV in the second, and that gain is counted. One that runs out of steps may have up to 50 meV left. The size correction (after Kumagai and Oba) uses a static permittivity of 9.4 to 9.9 by axis.", "Only the nearest neighbours are listed, so longer bonds may be left out."], "caution": "Some of these results are doubtful; see the notes after them.", "structure": {"cell": {"a": 4.317, "c": 7.042}, "sites": [["Cd", "2b", "1/3", "2/3", 0], ["Se", "2b", "1/3", "2/3", 0.3757]], "relaxed_in": "r²SCAN+rVV10", "starting_structure": "a measured one from the Crystallography Open Database"}, "values": {"host_band_gap_eV": 1.58, "stable_charges": [1, 0], "further_charges_may_be_stable": true, "transition_levels": [{"charges": "+1/0", "above_valence_band_eV": 1.57, "below_conduction_band_eV": 0.02, "kind": "shallow donor"}], "formation_energy_with_fermi_level_at_valence_band_top_eV": {"+1": -0.15, "0": 1.42}, "formation_energy_with_fermi_level_in_mid_gap_eV": 0.64, "growth_for_these_energies": {"favours_the_defect": "most", "chemical_potentials_from_elements_at_0_K_eV": {"La": -3.71, "Cd": 0.0}, "in_equilibrium_with": ["elemental Cd", "solid La₂Se₃ (structure by analogy)"]}}, "ground_state": {"method": "r²SCAN+rVV10", "program": "our DFT code", "energy_above_hull_meV_per_atom": 0, "magnetic_order": "none"}, "notes_on_the_results": {"notes": ["Aligned by the mean electrostatic potential, HSE06's valence-band top lies 0.27 eV below r²SCAN+rVV10's, and its conduction-band bottom 0.24 eV above r²SCAN+rVV10's, whose gap is 1.07 eV with the supercell's settings. Unless it is said below, a deep level stays put while those edges move, so its depth changes by that edge's shift.", "With r²SCAN+rVV10, VASP also relaxed the states that are stable or nearly so in a larger supercell, of 96 atoms whose images lie 14.1 Å apart, and corrected them likewise. That changed their energies by +0.04 eV at +1. The results include those changes, while the structures and any other state's energy are the first cell's. Counting from the valence-band top, the first cell alone gave (+1/0) shallow, about 0.017 eV from the conduction-band bottom by a hydrogen-like model.", "The level (+1/0) is shallow: no deeper state of its electron was found by a search that began in PBEsol, and a hydrogen-like model with a calculated band mass of 0.11 free-electron masses binds it by roughly 0.017 eV.", "At a charge of +1, it has 4 Se at 2.85 to 2.94 Å, where Cd had 4 Se at 2.64 Å, and lies 0.5 Å off the site.", "Where La has a partly filled d or f shell, its levels are less sure, since r²SCAN misplaces such a shell. At a charge of −1 the extra electrons spread widely from each of the search's usual starting structures that settled in PBEsol, whose conduction band lies too low. So four distorted starting structures were relaxed again at a k-point where that band lies 0.75 eV higher. The lowest structure that kept those electrons localised gave no such state back at the usual k-point, with its atoms held. A DX centre isn't ruled out.", "With the Fermi level less than 0.15 eV above the valence-band top its energy is below zero, so it would form until it had pushed the Fermi level back.", "The functionals r²SCAN+rVV10, HSE06 and DD-RSH-CAM agree that this defect can turn positive (a donor level), and that it is stable at a charge of +1 and 0. A level counts here however deep it is, and needn't dope the crystal. Further charges may be stable in each. The one level that can be compared is (+1/0): r²SCAN+rVV10, HSE06 and DD-RSH-CAM make it shallow by the same hydrogen-like model, and differ by 1% of the gap. These results aren't independent: each hybrid starts from r²SCAN+rVV10's structures and spins and tries no other charge, and r²SCAN+rVV10 takes HSE06's band edges.", "Across a series of dopants on Cd's site in this crystal, r²SCAN+rVV10, HSE06 and DD-RSH-CAM agree on the trend of the levels that all three give as values. Among 6 dopants, 11 pairs of those levels have the same charges and lie at least 5% of the gap apart in some functional, and all three put 11 of these pairs in the same order. That leaves out any level that one of them doesn't settle, on which they may agree less. On whether a dopant can turn positive, negative, both or neither anywhere in the gap, they agree for 6 of the 6 whose stable charges all three give.", "The remaining notes are on the crystal's structure and ground state.", "At its size, the gap in r²SCAN+rVV10 is typically 20 to 40% too narrow, by our tests, and can be under half the real one."]}, "run_times": {"this_property": ["Our DFT code, r²SCAN single point, 2 runs (4 atoms): 6 s (108 k-points) and 7 s (486 k-points) on 4 vCPUs (AMD EPYC).", "Our DFT code, r²SCAN single point with band energies, 3 runs (4 atoms): from 5 s (108 k-points, bands at 3 k-points) to 8 s (108 k-points, bands at 64 k-points) on 4 vCPUs (AMD EPYC), summing to 20 s.", "Our DFT code, HSE06 single point (4 atoms, 196 k-points): 13 s on 16 vCPUs (AMD EPYC).", "Our DFT code, r²SCAN DFPT Γ-point phonons, permittivity and Born charges with their ground state (4 atoms, 245 k-points, 700-point k-mesh for the density and further k-points of its own for the field's response): 83 s on 4 vCPUs (AMD EPYC).", "pydefect, finite-size charge corrections, 12 runs: 2 to 3 s each on 4 vCPUs (AMD EPYC), summing to 27 s.", "Its runs, timed or not, include those on the perfect crystal, and any on an element, but not those behind its hull of competing phases."]}}